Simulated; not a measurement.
{"formula": "Nb3Te4", "space_group": "P6_3/m", "property": "pair of antisites", "of": {"defect": "Nb and Te on each other's sites", "charge": 0}, "method": {"name": "r²SCAN+rVV10 supercell, relaxed in a fixed cell", "program": "dft", "known_error": "It wasn't checked against measurement; in seven tests a larger cell changed it by up to 0.34 eV, and may change it by more where the two atoms aren't neighbours or leave their sites."}, "notes": ["Two nearby atoms of unlike elements, from among Nb and Te, were exchanged in a supercell of 56 atoms that repeats every 10.7 Å, and all atoms were relaxed in the fixed cell.", "An element's sites are numbered in the order in which the structure lists them.", "The values leave out spin–orbit coupling."], "caution": "The crystal's structure or ground state is in some doubt; see the notes after the results.", "values": {"energy_to_exchange_two_nearby_atoms_eV": 5.66}, "structure": {"cell": {"a": 10.732, "c": 3.65}, "sites": [["Nb", "6h", 0.4889, 0.1019, 0.25], ["Te", "2c", "1/3", "2/3", 0.25], ["Te", "6h", 0.3368, 0.2723, 0.25]], "relaxed_in": "r²SCAN+rVV10", "starting_structure": "a measured one from the Crystallography Open Database"}, "ground_state": {"method": "r²SCAN+rVV10", "program": "dft", "energy_above_hull_meV_per_atom": 0, "magnetic_order": "none"}, "notes_on_the_results": {"notes": ["The cheapest pair that stays exchanged is Nb–Te2 (3.00 Å), whose exchange takes 5.66 eV.", "The mean distance to the atoms that were nearest to each site goes from 2.88 to 3.00 Å with Te on Nb's site and from 2.84 to 2.74 Å with Nb on Te2's site. The only distance that shortens by 0.4 Å or more, to under 3.6 Å, is Te–Te, from 4.10 to 3.59 Å.", "A learned potential (PET-OMat) gave DFT its first guesses, and found no other low minimum by pushing the atoms around this pair, leaving aside any in which it goes back. Also relaxed: Nb–Te1 (2.90 Å), 0.20 eV higher. Nb–Te2 (2.78 Å) doesn't count, since in that potential one of the two atoms goes back to its own site.", "The remaining notes are on the crystal's structure and ground state.", "Learned potentials relaxed some other structures of this formula and put them higher, and DFT didn't calculate them, so one may still be lower."]}, "run_times": {"this_property": ["The learned potential PET-OMat, relaxations of a supercell with an antisite pair (56 atoms, 3 defect positions): 58 s on 16 vCPUs (AMD EPYC).", "r²SCAN+rVV10 relaxation in a fixed cell, 5 runs (56 atoms, 18 k-points): from 20 min (7 steps) to 37 min (19 steps) on 16 vCPUs, summing to 2.1 h.", "r²SCAN+rVV10 single point, 6 runs: from 10 s (14 atoms, 576 k-points) to 16 min (56 atoms, 18 k-points, spin-polarised) on 16 vCPUs, summing to 49 min.", "r²SCAN+rVV10 single point (14 atoms, 72 k-points): 26 s on 4 vCPUs (Intel Xeon).", "r²SCAN+rVV10 single point (56 atoms, 144 k-points): 9.2 min on 32 vCPUs (AMD EPYC).", "Together these used 51 vCPU-hours.", "Its runs, timed or not, include those on the perfect crystal."]}}